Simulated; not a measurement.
{"formula": "Cs6CdBr8", "space_group": "Fm-3m", "property": "relaxed structure and formation energy", "method": {"name": "r²SCAN+rVV10", "program": "dft"}, "notes": ["A learned potential took the relaxation's first steps, and DFT finished it. No distortion of lower symmetry was looked for, except any that an order of spins or orbitals brings, so the crystal may be unstable against one.", "The hull is built from a list of measured and predicted phases of these elements, in the same method. Most of those were relaxed by a learned potential and then loosely by DFT, which in a few left the potential's cell as it was.", "A label such as Br1 counts that element's sites, in the structure's order.", "The formation energy is relative to bcc Cs, hcp Cd and solid Br₂.", "The gap of a halide in r²SCAN+rVV10 is typically 25 to 35% too narrow, by our tests."], "structure": {"cell": {"a": 14.176}, "sites": [["Cs", "24d", 0, 0.25, 0.25], ["Cd", "4a", 0, 0, 0], ["Br", "8c", 0.25, 0.25, 0.25], ["Br", "24e", 0.1997, 0, 0]], "relaxed_in": "r²SCAN+rVV10", "before_relaxation": {"source": "a calculated one, made by putting other elements into a structure from the Materials Project or the Crystallography Open Database and relaxing it with the learned potential PET-OMat", "space_group": "Fm-3m", "cell": {"a": 14.476}, "sites": [["Cs", "24d", 0, 0.25, 0.25], ["Cd", "4a", 0, 0, 0], ["Br", "8c", 0.25, 0.25, 0.25], ["Br", "24e", 0.1992, 0, 0]]}}, "values": {"formation_energy_eV_per_atom": -1.806, "energy_above_hull_meV_per_atom": 66, "cohesive_energy_eV_per_atom": 3.0, "band_gap_eV": 3.85, "gap_is_direct": false, "least_direct_gap_eV": 3.91, "density_g_per_cm3": 3.61, "volume_Å3_per_atom": 47.48, "magnetic_order": "none", "dimensions_of_bonding": 3, "is_polar": false, "nearest_neighbours_Å": {"Cd–Br": 2.83, "Cs–Br": 3.54}, "neighbours": {"Cs": "6 Br (2 at 3.54 and 4 at 3.61 Å) [CsBr₆ octahedron, angles 67 to 113°]", "Cd": "6 Br at 2.83 Å [CdBr₆ octahedron]", "Br1": "6 Cs at 3.54 Å", "Br2": "1 Cd at 2.83 Å and 4 Cs at 3.61 Å"}, "lowest_mixture_of_other_formulas": [{"formula": "CsBr", "space_group": "Pm-3m", "share_of_atoms": 0.667, "formation_energy_eV_per_atom": -2.06, "structure_is_from": "the Materials Project"}, {"formula": "CsCdBr3", "space_group": "P6_3/mmc", "share_of_atoms": 0.333, "formation_energy_eV_per_atom": -1.498, "structure_is_from": "the Materials Project"}], "energy_above_that_mixture_meV_per_atom": 66}, "notes_on_the_results": {"notes": ["Another structure of this formula, one from Alexandria in space group R-3, lies 23 meV per atom below the crystal. That structure has a formation energy of −1.830 eV per atom and 41.1 Å³ per atom, and is listed with 15 atoms in its primitive cell. On its own mesh of k-points, that structure's gap is 4.0 eV in r²SCAN+rVV10.", "No moments survive from a start with parallel spins.", "The band gap is indirect, from X to Γ. The least direct gap lies at Γ."], "on_the_method": {"known_error": "On compounds with a large volume per atom in our tests, it missed measured formation enthalpies by 0.06 eV per atom and volumes by 1.7% on average. Its competing phases and elements may have used any of our builds. Put on one zero, their energies agreed within 0.13 meV per atom in nine of ten, but about one magnetic run in fifty ended in another state."}}, "run_times": {"relaxation_and_ground_state": ["The learned potential PET-MAD, first guess at the structure, which DFT may not use (15 atoms): 15 s on 4 vCPUs (AMD EPYC).", "r²SCAN+rVV10 single point (15 atoms, 16 k-points, spin-polarised): 18 s on 4 vCPUs (Intel Xeon).", "r²SCAN+rVV10 relaxation (15 atoms, 16 k-points, 5 steps): 29 s on 4 vCPUs (Intel Xeon).", "r²SCAN+rVV10 relaxation (15 atoms, 4×4×4 k-mesh, 2 steps): 6 s on 16 vCPUs (Intel Xeon).", "r²SCAN+rVV10 single point with band energies, 2 runs (15 atoms, 16 k-points, bands at 8 k-points): 11 to 12 s each on 4 vCPUs (Intel Xeon).", "Together these used 7.3 vCPU-minutes."]}}